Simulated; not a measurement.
{"formula": "Ta2NiSe7", "space_group": "C2/m", "property": "orbital make-up of the electronic states", "method": {"name": "r²SCAN+rVV10, with Löwdin's projections of the states", "program": "our DFT code", "known_error": "In our tests on 61 crystals, our DFT code and VASP agreed within 0.05 eV on a centre and 1 point on a share nine times in ten, but another choice of orbitals often changes a share by 10 to 60% of itself, and typically moves a centre by 0.1 eV, or by 0.3 for an early metal's d and 0.7 for a metal's p."}, "notes": ["Our DFT code projects the states on free atoms' orbitals, made orthogonal by Löwdin's method, and our own script averages over energy, so counts and shares are approximate.", "A shell's centre is the mean energy of the middle 80% of its filled states, over all its element's atoms, and its marks are the means around their 10% and 90% points. Its count includes its share of the bonds, so a formally empty shell has one too.", "Energies are from the Fermi level, and states are counted down to −12 eV, or −17 for Ta 5d and Se 4p. A shell may have gaps between its marks, so its centre is a mean and needn't be a level. Weight in a distant band can pull a mark far out, and the centre too.", "Densities of states are of both spins, and are converged to about 5%, except beside narrow peaks and in dips. Those at the Fermi level are averaged over about 0.1 eV, so beside a steep edge they take in its tail.", "The rest of the states lies in shells that aren't named, such as most elements' outer s, or in no orbital, as between the atoms. Most metals' empty p shells aren't projected on, so their neighbours' counts and shares take in part of that weight.", "These states are calculated without spin–orbit coupling, which would split Se 4p and Ta 5d."], "structure": {"cell": {"a": 13.997, "b": 3.495, "c": 18.633, "beta": 108.59}, "sites": [["Ni", "4i", 0.1896, 0, 0.2112], ["Ta", "4i", 0.2723, 0, 0.9106], ["Ta", "4i", 0.3477, 0, 0.6012], ["Se", "4i", 0.0223, 0, 0.4178], ["Se", "4i", 0.0668, 0, 0.2943], ["Se", "4i", 0.1353, 0, 0.9879], ["Se", "4i", 0.2394, 0, 0.7004], ["Se", "4i", 0.3002, 0, 0.4465], ["Se", "4i", 0.3429, 0, 0.1727], ["Se", "4i", 0.4161, 0, 0.8607]], "relaxed_in": "r²SCAN+rVV10", "starting_structure": "a calculated one from the Materials Project"}, "values": {"filled_shells": {"Ni 3d": {"electrons_per_atom": 8.7, "centre_eV": -2.51, "lower_mark_eV": -4.2, "upper_mark_eV": -1.2}, "Ta 5d": {"electrons_per_atom": 3.8, "centre_eV": null, "lower_mark_eV": null, "upper_mark_eV": -1.2}, "Se 4p": {"electrons_per_atom": 4.3, "centre_eV": -3.47, "lower_mark_eV": -5.9, "upper_mark_eV": -1.2}}, "states_at_the_fermi_level_per_eV_per_atom": 0.12, "mean_states_per_eV_per_atom_in_ranges_from_the_fermi_level": {"−1.5 to 0 eV": 0.47, "−0.3 to 0 eV": 0.15, "0 to 0.3 eV": 0.081, "0 to 1.5 eV": 0.43}, "shares_at_the_fermi_level_percent": {"Se 4p": 50, "Ta 5d": 37, "Ni 3d": 7, "the rest": 5}, "states_at_the_fermi_level_per_eV_per_atom_of_its_element": {"Ni 3d": 0.083, "Ta 5d": 0.22, "Se 4p": 0.084}}, "ground_state": {"method": "r²SCAN+rVV10", "program": "our DFT code", "energy_above_hull_meV_per_atom": 10, "magnetic_order": "none"}, "notes_on_the_results": {"notes": ["Part of Ta 5d lies far down, among the s bands, which pull its lower mark down to −9.9 eV, and can pull its centre too, which comes out at −3.67 eV, so neither is given as a value.", "Within 1.5 eV of the Fermi level the density of states, per eV and atom and averaged over about 0.1 eV, is highest (0.84) at the lower end of that range. Within 1.5 eV of the Fermi level it is lowest (0.069) at +0.20 eV."]}, "run_times": {"this_property": ["Our DFT code, r²SCAN+rVV10 single point with density of states (20 atoms, 11×11×11 k-mesh, 19×19×19 k-mesh for the density of states): 14 min on 16 vCPUs (AMD EPYC)."]}}